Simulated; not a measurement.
{"formula": "LaMgSn2", "space_group": "I-42m", "property": "plasma frequency and Fermi velocity", "method": {"name": "r²SCAN", "program": "The DFT code and BoltzTraP2 26.3.1", "known_error": "In our tests on 28 metals, its plasma frequencies missed the measured ones by 13% in the median and were mostly too high, most of all in the magnets Fe and FeSn, at 1.7 and 2.6 times the measured."}, "notes": ["BoltzTraP2 interpolated the bands from 126 irreducible k-points. The sums over the Fermi surface are at 300 K, without spin–orbit coupling. The plasma frequency is Drude's, unscreened. All electrons are taken to have one mean free path λ, which isn't calculated. Correlations that make electrons heavier are left out."], "structure": {"cell": {"a": 8.374, "c": 12.535}, "sites": [["La", "4d", 0, 0.5, 0.25], ["La", "4e", 0, 0, 0.159], ["Mg", "8i", 0.1648, 0.1648, 0.3996], ["Sn", "8f", 0.3247, 0, 0], ["Sn", "8i", 0.1914, 0.1914, 0.6529]], "relaxed_in": "r²SCAN", "starting_structure": "a calculated one from the Open Quantum Materials Database"}, "values": {"plasma_frequency_eV": 1.69, "rms_fermi_velocity_1e5_m_per_s": 4.41, "resistivity_times_mean_free_path_1e-16_ohm_m2": 79.1, "lowest_plasma_frequency_eV": 1.42, "highest_plasma_frequency_eV": 1.8, "resistivity_times_mean_free_path_along_best_axis_1e-16_ohm_m2": 71.2, "resistivity_times_mean_free_path_along_worst_axis_1e-16_ohm_m2": 102}, "ground_state": {"method": "r²SCAN", "program": "dft", "energy_above_hull_meV_per_atom": 11, "magnetic_order": "none"}, "notes_on_the_results": {"notes": ["The plasma frequency is 1.80 eV in the ab plane and 1.42 along c, with a root mean square of 1.69.", "The resistivity times λ is 71.2 × 10⁻¹⁶ Ω m² in the ab plane and 102 along c, with a harmonic mean of 79.1."]}, "run_times": {"this_property": ["r²SCAN single point with band energies, 5 runs (16 atoms, 5×5×5 k-mesh): from 22 s (bands at 27 k-points) to 96 s (bands at 320 k-points) on 16 vCPUs, summing to 4.0 min.", "BoltzTraP2, band interpolation and Boltzmann transport, 3 runs (16 atoms, 6 bands): from 2 s (27 irreducible k-points) to 3 s (59 irreducible k-points) on 4 vCPUs (AMD EPYC), summing to 7 s.", "Together these used 64 vCPU-minutes."]}}